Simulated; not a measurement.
{"series": "Core levels of the products of the adsorption of oxidants on amorphous SiO₂ with 2.1 OSiMe₃ and 2.1 OH per nm²", "what_changes": "the oxidant", "about": "These values are gathered from the members' own records, and the series may have further members that aren't given here. A pair of members is compared in the methods that have both. The methods disagree on it if two put it in opposite orders, each by more than any stated margin, and it's otherwise too close to tell if one is within that margin. Signs are counted likewise. A percentage is null where the mean size is within the margin. Agreement between methods doesn't show that they're right.", "quantities": [{"quantity": "O 1s binding energy from the clean face's vacuum level, in eV", "methods_and_checks": ["Plane-wave PAW DFT in VASP 6.6.1, as the difference of total energies with and without a core hole, corrected on a surface for the hole's periodic images. Each functional takes the same structure, which r²SCAN+rVV10 in our DFT code relaxed, mostly from a learned potential's proposal. Each element's binding energies are tied to one measured line, so the functionals' agreement on their size shows little, and it's their changes between members that test them. The runs have a frozen core, and on our test molecules r²SCAN's 2p shifts of Al, Si, P and S were on average 6 to 7% larger than all-electron PySCF's, by up to 0.6 eV, and some metals' were off by as large a share or more. A small shift whose initial- and final-state parts nearly cancel can be off by a larger one. A member with unlike atoms of an element gives the sort that its note names. Unless the quantity names an element, that atom can be of another element from one member to the next, as the one that binds comes first. Outside metals each face has its own zero, its vacuum level, so a change of binding energy between faces includes that of their potentials, and spectra wouldn't show it as it stands. Members can differ in their site and coverage, and their own records have the known errors."], "members": [{"member": "O2", "note": "1s of O in O2, bonded to O, and to C of the surface; its own record has a doubt; its sort is unchecked against measurements. Its energy was slow to settle, probably as electrons drifted into a level that the hole pulls down, so every functional's value may include some or all of that transfer.", "HSE06": 538.63, "PBEsol": 538.56}, {"member": "O3", "note": "1s of O in O3, bonded to O, and to Si of the surface; its sort is unchecked against measurements", "r²SCAN": 537.51, "HSE06": 537.63, "PBEsol": 537.48}]}, {"quantity": "shift from the substrate's own line, of a surface atom that the species has changed, in eV", "methods_and_checks": ["Plane-wave PAW DFT in VASP 6.6.1, as the difference of total energies with and without a core hole, corrected on a surface for the hole's periodic images. Each functional takes the same structure, which r²SCAN+rVV10 in our DFT code relaxed, mostly from a learned potential's proposal. Each element's binding energies are tied to one measured line, so the functionals' agreement on their size shows little, and it's their changes between members that test them. The runs have a frozen core, and on our test molecules r²SCAN's 2p shifts of Al, Si, P and S were on average 6 to 7% larger than all-electron PySCF's, by up to 0.6 eV, and some metals' were off by as large a share or more. A small shift whose initial- and final-state parts nearly cancel can be off by a larger one. A member with unlike atoms of an element gives the sort that its note names. Unless the quantity names an element, that atom can be of another element from one member to the next, as the one that binds comes first. Outside metals each face has its own zero, its vacuum level, so a change of binding energy between faces includes that of their potentials, and spectra wouldn't show it as it stands. Members can differ in their site and coverage, and their own records have the known errors."], "members": [{"member": "O2", "note": "2p3/2 of surface Si bonded to O and 2 C, and to O of the species; its sort is unchecked against measurements", "r²SCAN": -1.98, "HSE06": -1.98, "PBEsol": -1.84}, {"member": "O3", "note": "2p3/2 of surface Si bonded to O and 2 C, and to O of the species; its sort is unchecked against measurements", "r²SCAN": -1.99, "HSE06": -1.97, "PBEsol": -1.87}], "agreement": {"margin": 0.1, "all methods": {"on_each_member's_sign": {"agree": 2, "disagree": 0}, "on_each_pair's_order": {"agree": 0, "disagree": 0, "too_close_to_tell": 1}}, "HSE06 against r²SCAN": {"on_each_member's_sign": {"agree": 2, "disagree": 0}, "on_each_pair's_order": {"agree": 0, "disagree": 0, "too_close_to_tell": 1}, "mean_difference": 0.01, "mean_absolute_difference_as_percent_of_the_mean_size": 0.5, "mean_absolute_difference_in_changes_between_members_as_percent_of_their_mean_size": null}, "PBEsol against r²SCAN": {"on_each_member's_sign": {"agree": 2, "disagree": 0}, "on_each_pair's_order": {"agree": 0, "disagree": 0, "too_close_to_tell": 1}, "mean_difference": 0.13, "mean_absolute_difference_as_percent_of_the_mean_size": 6.5, "mean_absolute_difference_in_changes_between_members_as_percent_of_their_mean_size": null}}}]}